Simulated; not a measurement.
{"formula": "Na2Sn(OH)6", "space_group": "R-3", "property": "orbital make-up of the electronic states", "method": {"name": "r²SCAN+rVV10, with Löwdin's projections of the states", "program": "our DFT code", "known_error": "In our tests on 61 crystals, our DFT code and VASP agreed within 0.05 eV on a centre and 1 point on a share nine times in ten, but another choice of orbitals often changes a share by 10 to 60% of itself, and typically moves a centre by 0.1 eV, or by 0.3 for an early metal's d and 0.7 for a metal's p."}, "notes": ["Our DFT code projects the states on free atoms' orbitals, made orthogonal by Löwdin's method, and our own script averages over energy, so counts and shares are approximate.", "A shell's centre is the mean energy of the middle 80% of its filled states, over all its element's atoms, and its marks are the means around their 10% and 90% points. Its count includes its share of the bonds, so a formally empty shell has one too.", "What a shell has below the lowest energy that is counted, as in the 2s bands of N, O and F, is left out, so its count can be short.", "Energies are from the valence-band top, and states are counted down to −12 eV, or −17 for Sn 5s. A shell may have gaps between its marks, so its centre is a mean and needn't be a level. Weight in a distant band can pull a mark far out, and the centre too.", "The shares of the highest filled and the lowest empty state are means over any states that are degenerate with them. Those within 0.3 eV can differ, since a flatter band nearby can outweigh that state.", "These states are calculated without spin–orbit coupling, which would split Sn 5p.", "The remaining notes are on the crystal's structure and ground state.", "A real form can lie above another if it is made at high pressure or temperature. DFT can also misrank two forms, as r²SCAN puts rutile above anatase, and hcp Co above bcc.", "The gap in r²SCAN+rVV10 is typically 20 to 30% too narrow, by our tests."], "caution": "Some of these results are doubtful; see the notes after them.", "values": {"filled_shells": {"Sn 5s": {"electrons_per_atom": 0.7, "centre_eV": -6.29, "lower_mark_eV": -7.1, "upper_mark_eV": -3.6}, "Sn 5p": {"electrons_per_atom": 1.0, "centre_eV": -3.77, "lower_mark_eV": -5.6, "upper_mark_eV": -1.8}, "O 2p": {"electrons_per_atom": 5.1, "centre_eV": -2.1, "lower_mark_eV": -5.4, "upper_mark_eV": -0.3}, "H 1s": {"electrons_per_atom": 0.3, "centre_eV": -4.86, "lower_mark_eV": -6.3, "upper_mark_eV": -3.6}}, "shares_within_0.3_eV_of_the_valence_band_top_percent": {"O 2p": 99, "the rest": 1}, "shares_within_0.3_eV_of_the_conduction_band_bottom_percent": {"H 1s": 14, "Sn 5s": 14, "O 2p": 12, "the rest": 59}, "shares_of_the_highest_filled_state_percent": {"O 2p": 99, "the rest": 1}, "shares_of_the_lowest_empty_state_percent": {"H 1s": 14, "Sn 5s": 14, "O 2p": 10, "the rest": 62}}, "structure": {"cell": {"a": 5.875, "c": 13.922}, "sites": [["Na", "6c", 0, 0, 0.333], ["Sn", "3a", 0, 0, 0], ["O", "18f", 0.0373, 0.3724, 0.7479], ["H", "18f", 0.0937, 0.7057, 0.519]], "relaxed_in": "r²SCAN+rVV10", "starting_structure": "a calculated one from the Materials Project"}, "ground_state": {"method": "r²SCAN+rVV10", "program": "our DFT code", "energy_above_hull_meV_per_atom": 8, "magnetic_order": "none"}, "notes_on_the_results": {"notes": ["The rest of the states lies in shells that aren't named, such as most elements' outer s, or in no orbital, as between the atoms. At the conduction-band bottom it is so large that the named shells are a poor description. Most metals' empty p shells aren't projected on, so their neighbours' counts and shares take in part of that weight.", "The remaining notes are on the crystal's structure and ground state.", "The crystal's relaxation moved far from the starting structure.", "The crystal lies 8 meV per atom above another structure of this formula, one from OQMD in space group P-3."]}, "run_times": {"this_property": ["Our DFT code, r²SCAN+rVV10 single point with density of states (15 atoms, 6×6×6 k-mesh, 12×12×12 k-mesh for the density of states): 14 s on 16 vCPUs (AMD EPYC)."]}}